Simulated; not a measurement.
{"material": "amorphous SiO₂/largely crystalline HfO₂ with an oxide layer of 75% Li and 25% Na", "family": "dipole layers between amorphous silica and largely crystalline hafnia", "design": {"dopant": "Li", "codopant": "Na", "share": 25}, "added_cations_1e14_per_cm2": {"Li": 5.44, "Na": 1.81}, "method": "Learned potentials made this structure. NEP89 quenched the two films, and PET-MAD relaxed them, and then, with every mass set to 25 u, melted the middle of the stack at 5000 K, held it at 3200 K for 4.5 ps, cooled it to 1400 K in 9 ps and then to 100 K, and relaxed it. r²SCAN at 500 eV (PAW, Γ point, dipole correction) then relaxed it for up to 12 steps, towards 0.12 eV/Å. Atoms tagged 0 stayed where the potentials put them, and those tagged 2 moved as one body. The undoped stacks' and crystalline oxides' values were calculated beforehand in the DFT code, with the same PAW files. A threshold shift is the vacuum step of a blank, which is the same stack with a layer of HfO₂, less this stack's.", "check_against_measurements": "This method missed its check: for six elements, differences between mean shifts were 0.32 V off, where 0.25 was allowed and predicting no change gives 0.44. That supports a large change's direction, and not its size. The other quantities are unchecked. No measured shift was compared for Li. No measured shift was compared for Na.", "limits": "There is no silicon channel, gate metal or fixed charge, and the layer was put at the interface by hand. The potentials have no explicit long-range electrostatics. PET-MAD's energies favour large dipoles more than r²SCAN's do, so it probably exaggerates differences between layers. The slab's free faces can set its gap. The melt's height is fixed by an assumed volume for each oxide, which the added thickness mostly repeats.", "note": "This is one small glass. Its step scatters from glass to glass by 0.6 to 1.2 V, depending on the layer, so only the mean of many is a prediction. A state's shares are as the DFT code divides it among the atoms, and another division would give other shares.", "zero_of_the_shifts": "The blank only adds HfO₂ to HfO₂, which should shift nothing, yet its vacuum step lies 0.26 ± 0.05 V from that of the stack with no layer, for an unknown cause. So the zero of these shifts is unsure by about that much, and those from the blank were mostly more negative than the measured ones.", "threshold_shift_of_all_cells_V": {"mean": -1.028, "standard_error": 0.078, "cells": 127, "mean_from_the_stack_with_no_layer": -0.762}, "r2SCAN": {"vacuum_step_hafnia_less_silica_eV": 1.56, "slab_gap_eV": 2.08, "highest_filled_state_shares": {"Si": 0.0, "O": 0.94, "Hf": 0.04, "Li": 0.02, "Na": 0.0}, "lowest_empty_state_shares": {"Si": 0.32, "O": 0.65, "Hf": 0.0, "Li": 0.01, "Na": 0.01}, "threshold_shift_V": -2.801, "largest_force_left_eV_per_angstrom": 0.098, "dopants": {"Li": {"effective_coordination_number": 2.52, "oxygen_bond_angstrom": 1.913, "share_of_its_oxygens_on_Si": 0.43, "share_of_its_oxygens_on_Hf": 0.64}, "Na": {"effective_coordination_number": 3.48, "oxygen_bond_angstrom": 2.307, "share_of_its_oxygens_on_Si": 0.38, "share_of_its_oxygens_on_Hf": 0.62}}, "Si_O_Si_bridges": 43, "oxygens_on_one_Si": 10, "O_O_bonds": 0}, "structure_from_the_learned_potentials": {"cell_angstrom": [10.5, 10.5, 28.0], "elements": "Si Si O O O O Si Si O Si Si Si O O Si O O O O O Si Si Si O Si Si O O Si Si O Si O O O O O Si Si O O O O O O O O O O O Si O Si O O O Si O O O Si O O O O O O O O Si Si O O O O O Hf Hf Hf O O O Hf O O O O O Hf O Hf O Hf O O O O Hf O O Hf O Hf Hf Hf O O Hf Hf O Hf O O O O O Hf O O O O O Hf Hf Hf O Hf O Hf O O O O O O Hf O O O O O Hf O Hf Li Na O O Li Li Li Li Na Li O O", "tags": "111011101000100000101010100111110001000011100110010010100101111001100101112111111212122221212121122212221112112222121112212121122211112222221121111111111111", "positions_angstrom": [[4.324, 0.167, 13.261], [8.18, 1.136, 9.388], [1.943, 5.692, 9.725], [2.651, 1.291, 7.388], [1.455, 0.425, 9.658], [6.825, 9.074, 12.701], [3.68, 8.037, 12.09], [8.625, 1.405, 6.279], [5.615, 4.212, 10.612], [2.862, 2.906, 7.319], [1.826, 6.92, 8.672], [10.411, 3.842, 6.229], [3.999, 9.0, 13.333], [6.499, 3.457, 7.552], [7.624, 4.631, 7.596], [4.256, 3.054, 6.398], [7.015, 5.874, 6.772], [8.949, 10.359, 5.856], [5.077, 7.618, 11.32], [7.37, 8.236, 5.731], [0.59, 1.498, 10.517], [3.783, 0.12, 7.426], [2.205, 4.092, 10.05], [3.461, 9.398, 6.395], [6.672, 7.822, 11.755], [7.291, 8.768, 8.937], [8.755, 1.414, 7.922], [7.263, 6.506, 12.422], [1.371, 0.996, 13.558], [7.144, 3.935, 10.354], [1.171, 1.35, 11.981], [2.678, 5.153, 12.938], [2.096, 7.242, 5.526], [6.136, 8.044, 8.047], [7.091, 1.838, 5.793], [5.45, 4.652, 16.344], [9.135, 4.276, 7.142], [0.604, 6.722, 6.013], [6.324, 7.329, 6.583], [3.176, 3.6, 8.777], [5.438, 0.128, 14.444], [9.515, 1.058, 10.33], [7.254, 2.311, 9.956], [7.843, 4.937, 9.16], [9.776, 2.42, 5.647], [7.439, 8.01, 10.323], [2.852, 9.067, 11.157], [1.421, 3.504, 6.812], [3.222, 7.095, 7.849], [8.038, 4.104, 11.706], [3.409, 7.758, 6.37], [8.639, 8.682, 7.978], [5.183, 4.2, 14.802], [4.869, 7.239, 5.862], [2.875, 6.688, 12.382], [10.0, 7.893, 5.748], [8.78, 8.806, 6.329], [1.481, 8.395, 9.188], [7.026, 10.352, 9.185], [3.868, 4.907, 14.045], [7.712, 5.06, 12.994], [4.67, 0.867, 11.875], [9.072, 5.209, 13.822], [5.224, 0.85, 7.202], [3.758, 9.966, 8.887], [0.601, 2.206, 14.281], [2.888, 4.15, 11.551], [0.204, 5.249, 5.392], [0.657, 6.54, 7.63], [2.373, 9.624, 9.751], [5.748, 2.313, 6.68], [0.94, 3.043, 10.027], [1.233, 4.95, 13.549], [6.571, 2.782, 18.896], [7.937, 2.651, 22.602], [6.118, 8.244, 16.029], [6.148, 7.741, 18.0], [4.772, 4.231, 18.286], [2.522, 8.394, 17.344], [0.356, 8.331, 16.758], [2.769, 7.407, 15.754], [2.687, 6.156, 22.596], [9.91, 8.033, 18.488], [10.379, 2.654, 22.545], [8.892, 8.277, 14.653], [7.939, 6.15, 22.597], [2.681, 9.655, 22.6], [10.333, 7.906, 20.588], [9.084, 7.903, 22.175], [0.547, 0.668, 16.525], [6.497, 9.651, 21.075], [1.184, 2.642, 18.936], [9.085, 0.9, 22.177], [1.023, 6.544, 18.883], [7.61, 4.398, 20.785], [4.164, 2.39, 17.655], [6.425, 9.594, 18.949], [3.831, 0.902, 22.175], [5.083, 0.901, 20.59], [7.612, 0.898, 20.789], [7.178, 9.279, 14.698], [5.084, 7.9, 20.588], [3.831, 7.904, 22.172], [3.833, 4.403, 22.177], [0.163, 0.925, 18.381], [3.471, 10.086, 16.732], [9.504, 5.009, 18.132], [1.248, 6.156, 21.069], [7.408, 0.801, 18.444], [8.592, 3.488, 15.873], [6.497, 6.15, 21.074], [7.611, 7.902, 20.787], [5.083, 4.401, 20.592], [10.334, 0.902, 20.589], [1.235, 9.682, 18.932], [10.38, 6.155, 22.542], [10.356, 3.925, 14.829], [9.082, 10.051, 18.369], [0.959, 4.556, 16.286], [2.361, 7.906, 20.781], [2.362, 0.905, 20.783], [0.738, 10.046, 13.831], [6.496, 2.648, 21.075], [8.038, 3.945, 17.731], [1.245, 9.655, 21.07], [8.953, 2.163, 18.213], [4.546, 1.189, 16.145], [10.375, 9.655, 22.544], [1.248, 2.654, 21.072], [2.686, 2.655, 22.601], [8.424, 0.241, 15.192], [8.191, 7.496, 17.919], [3.019, 4.935, 17.977], [4.898, 2.637, 14.756], [5.122, 9.651, 22.542], [9.084, 4.399, 22.172], [5.128, 2.651, 22.549], [5.13, 6.155, 22.548], [7.932, 9.651, 22.608], [2.362, 4.404, 20.785], [4.166, 7.733, 18.132], [1.004, 4.599, 18.272], [10.334, 4.4, 20.587], [10.153, 9.735, 15.441], [2.689, 5.584, 16.021], [4.918, 6.008, 9.522], [2.978, 0.897, 13.921], [6.426, 0.977, 16.77], [4.675, 2.918, 11.714], [4.262, 8.402, 15.27], [5.401, 0.426, 10.302], [7.62, 1.87, 15.422], [3.619, 0.509, 18.929], [9.845, 6.882, 14.025], [6.296, 5.728, 18.684], [6.474, 4.499, 13.858]]}, "structure_after_r2SCAN": {"cell_angstrom": [10.5, 10.5, 28.0], "elements": "Si Si O O O O Si Si O Si Si Si O O Si O O O O O Si Si Si O Si Si O O Si Si O Si O O O O O Si Si O O O O O O O O O O O Si O Si O O O Si O O O Si O O O O O O O O Si Si O O O O O Hf Hf Hf O O O Hf O O O O O Hf O Hf O Hf O O O O Hf O O Hf O Hf Hf Hf O O Hf Hf O Hf O O O O O Hf O O O O O Hf Hf Hf O Hf O Hf O O O O O O Hf O O O O O Hf O Hf Li Na O O Li Li Li Li Na Li O O", "tags": "111011101000100000101010100111110001000011100110010010100101111001100101112111111212122221212121122212221112112222121112212121122211112222221121111111111111", "positions_angstrom": [[4.313, 0.33, 13.282], [8.181, 1.148, 9.397], [1.936, 5.686, 9.697], [2.651, 1.291, 7.388], [1.411, 0.446, 9.569], [6.882, 9.224, 12.629], [3.695, 8.22, 12.079], [8.625, 1.405, 6.279], [5.618, 4.218, 10.621], [2.862, 2.906, 7.319], [1.826, 6.92, 8.672], [10.411, 3.842, 6.229], [4.047, 9.143, 13.337], [6.499, 3.457, 7.552], [7.624, 4.631, 7.596], [4.256, 3.054, 6.398], [7.015, 5.874, 6.772], [8.949, 10.359, 5.856], [5.082, 7.848, 11.255], [7.37, 8.236, 5.731], [0.596, 1.518, 10.482], [3.783, 0.12, 7.426], [2.215, 4.104, 10.062], [3.461, 9.398, 6.395], [6.674, 7.94, 11.745], [7.291, 8.768, 8.937], [8.755, 1.414, 7.922], [7.111, 6.578, 12.436], [1.351, 1.136, 13.522], [7.15, 3.965, 10.371], [1.219, 1.352, 11.911], [2.737, 5.333, 12.891], [2.096, 7.242, 5.526], [6.136, 8.044, 8.047], [7.091, 1.838, 5.793], [5.538, 4.844, 16.287], [9.135, 4.276, 7.142], [0.604, 6.722, 6.013], [6.324, 7.329, 6.583], [3.176, 3.6, 8.777], [5.433, 0.357, 14.443], [9.517, 1.076, 10.322], [7.271, 2.334, 9.961], [7.843, 4.937, 9.16], [9.776, 2.42, 5.647], [7.477, 8.008, 10.314], [2.81, 9.248, 11.198], [1.421, 3.504, 6.812], [3.222, 7.095, 7.849], [8.06, 4.21, 11.69], [3.409, 7.758, 6.37], [8.639, 8.682, 7.978], [5.195, 4.389, 14.764], [4.869, 7.239, 5.862], [2.918, 6.832, 12.231], [10.0, 7.893, 5.748], [8.78, 8.806, 6.329], [1.513, 8.392, 9.209], [7.026, 10.352, 9.185], [3.99, 5.219, 13.94], [7.725, 5.173, 12.979], [4.676, 1.008, 11.886], [9.112, 5.424, 13.735], [5.224, 0.85, 7.202], [3.758, 9.966, 8.887], [0.608, 2.42, 14.127], [2.913, 4.244, 11.543], [0.204, 5.249, 5.392], [0.657, 6.54, 7.63], [2.356, 9.672, 9.746], [5.748, 2.313, 6.68], [0.942, 3.071, 10.008], [1.305, 5.146, 13.512], [6.55, 3.154, 18.855], [7.893, 3.021, 22.561], [6.082, 8.531, 16.02], [6.093, 8.088, 18.0], [4.766, 4.559, 18.269], [2.474, 8.691, 17.366], [0.313, 8.64, 16.758], [2.69, 7.736, 15.742], [2.643, 6.526, 22.554], [9.852, 8.377, 18.479], [10.335, 3.024, 22.504], [8.857, 8.489, 14.677], [7.895, 6.52, 22.556], [2.637, 10.025, 22.558], [10.289, 8.277, 20.547], [9.04, 8.273, 22.133], [0.462, 1.01, 16.458], [6.453, 10.021, 21.033], [1.14, 2.993, 18.881], [9.041, 1.27, 22.136], [1.005, 6.895, 18.827], [7.566, 4.768, 20.744], [4.153, 2.696, 17.639], [6.36, 9.966, 18.892], [3.787, 1.272, 22.134], [5.039, 1.271, 20.549], [7.568, 1.269, 20.748], [7.158, 9.483, 14.656], [5.04, 8.27, 20.547], [3.787, 8.274, 22.131], [3.789, 4.773, 22.135], [0.126, 1.278, 18.334], [3.473, 10.383, 16.752], [9.477, 5.319, 18.016], [1.204, 6.526, 21.028], [7.368, 1.155, 18.434], [8.648, 3.73, 15.791], [6.453, 6.52, 21.032], [7.567, 8.272, 20.746], [5.039, 4.772, 20.55], [10.29, 1.272, 20.548], [1.218, 10.051, 18.879], [10.336, 6.525, 22.501], [10.393, 4.127, 14.778], [9.049, 10.395, 18.335], [0.953, 4.809, 16.228], [2.317, 8.277, 20.739], [2.318, 1.276, 20.742], [0.674, 10.22, 13.838], [6.452, 3.018, 21.034], [8.013, 4.252, 17.622], [1.201, 10.026, 21.028], [8.917, 2.497, 18.156], [4.543, 1.477, 16.162], [10.331, 10.026, 22.503], [1.204, 3.025, 21.03], [2.642, 3.025, 22.559], [8.357, 0.47, 15.118], [8.138, 7.845, 17.917], [3.004, 5.229, 17.896], [4.691, 2.88, 14.689], [5.078, 10.021, 22.501], [9.04, 4.77, 22.131], [5.084, 3.021, 22.507], [5.086, 6.525, 22.507], [7.888, 10.022, 22.566], [2.318, 4.774, 20.744], [4.119, 7.978, 18.084], [0.978, 4.942, 18.229], [10.29, 4.771, 20.545], [10.09, 10.008, 15.458], [2.648, 5.914, 16.025], [4.807, 6.051, 9.774], [2.943, 1.015, 13.888], [6.448, 1.385, 16.724], [4.71, 2.993, 11.88], [4.242, 8.667, 15.332], [5.493, 0.518, 10.397], [7.682, 2.124, 15.401], [3.544, 0.885, 18.913], [9.862, 7.097, 14.164], [6.244, 6.077, 18.626], [6.541, 4.495, 13.837]]}, "run_times": ["melt and quench of 2 cells with the learned potential PET-MAD, 64 runs (156 atoms): 2,222 to 4,991 s each on 4 vCPUs (AMD EPYC, Intel Xeon).", "r²SCAN relaxation, 127 runs (156 atoms): 95 to 758 s each on 16 vCPUs (AMD EPYC, Intel Xeon).", "HSE06 single point, 4 runs (156 atoms): 324 to 595 s each on 16 vCPUs (AMD EPYC, Intel Xeon)."]}